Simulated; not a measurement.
{"formula": "MgMoN2", "space_group": "P6_3/mmc", "property": "point defect", "of": {"defect": "Li on Mg's site"}, "method": {"name": "HSE06 supercell at one k-point, with the atoms held where r²SCAN left them after a search in PBEsol, and corrected for its size", "program": "VASP 6.6.1, with our DFT code for the band gap and the permittivities, and pydefect 0.10.1 for the correction", "known_error": "Only two deep acceptors' levels were checked, which were 0.06 and 0.13 eV deeper than measured."}, "notes": ["Charges from +1 to −1 were calculated, in a supercell of 96 atoms whose images lie 10.1 Å apart. There, at one mean-value k-point, away from Γ, VASP relaxed six defect structures with PBEsol, and then, with r²SCAN, the best at each charge that the defect held. A relaxation stops, often at its first step in the second functional, once it is predicted to gain under 4 meV more in the first or 8 meV in the second, and that gain is counted. One that runs out of steps may have up to 50 meV left. The size correction (after Kumagai and Oba) uses a static permittivity of 11.0 to 17.3 by axis.", "Only the nearest neighbours are listed, so longer bonds may be left out.", "A shallow level's depth isn't the hybrid's own, since the model takes its mass and permittivity from the study in r²SCAN."], "caution": "Some of these results are doubtful; see the notes after them.", "values": {"host_band_gap_eV": 1.24, "stable_charges": [0, -1], "transition_levels": [{"charges": "0/-1", "above_valence_band_eV": 0.03, "below_conduction_band_eV": 1.22, "kind": "shallow acceptor"}]}, "structure": {"cell": {"a": 2.909, "c": 10.527}, "sites": [["Mg", "2a", 0, 0, 0], ["Mo", "2c", "1/3", "2/3", 0.25], ["N", "4f", "1/3", "2/3", 0.6275]], "relaxed_in": "r²SCAN", "starting_structure": "a measured one from the Crystallography Open Database"}, "ground_state": {"method": "r²SCAN", "program": "our DFT code", "energy_above_hull_meV_per_atom": 0, "magnetic_order": "none"}, "notes_on_the_results": {"notes": ["VASP then ran HSE06 on two of the defect's structures and on the perfect cell, with the atoms held. Those are the states that were stable in r²SCAN or might become so, and the hybrid hasn't tested any other charge. The valence-band top is the perfect cell's highest level, moved by r²SCAN's step from its k-point to the true top, and the gap of 1.2 eV is HSE06's by our DFT code.", "As the Fermi level rises through the gap, the defect's charge goes from 0 to −1. (0/−1) is shallow: no deeper state of its hole was found, and a hydrogen-like model with a calculated band mass of 0.43 free-electron masses binds it by roughly 0.026 eV. No positive state was found to be stable in the gap.", "Counting from the valence-band top, the study from r²SCAN's energies, in the same gap, has (0/−1) shallow, about 0.026 eV from the valence-band top by a hydrogen-like model.", "At a charge of −1, it has 6 N at 2.15 to 2.18 Å, where Mg had 6 N at 2.15 Å.", "In HSE06 some of the charge is in a band at a charge of 0, so that state is left out.", "These further numbers aren't settled. A state at a charge of 0 isn't counted, since some of the charge is in a band. If it is counted, then by HSE06's own states, at 0 and −1, (0/−1) lies 0.11 eV inside the valence band. The energy of so spread a hole depends on the cell. At its one k-point, the perfect crystal's highest filled level lies 0.52 eV below the valence-band top, and the hole gains up to 0.14 eV by exchange with itself.", "The remaining notes are on the crystal's structure and ground state.", "At its size, the gap in r²SCAN is typically 20 to 40% too narrow, by our tests, and can be under half the real one."]}, "run_times": {"this_property": ["Our DFT code, r²SCAN single point (8 atoms, 192 k-points): 4 s on 4 vCPUs (AMD EPYC).", "Our DFT code, HSE06 single point with band energies (8 atoms, 243 k-points, bands at 1 k-point): 13 s on 16 vCPUs (AMD EPYC).", "Our DFT code, HSE06 single point (8 atoms, 243 k-points): 11 s on 16 vCPUs (AMD EPYC).", "Our DFT code, r²SCAN single point with band energies (8 atoms, 300 k-points, bands at 4 k-points): 5 s on 4 vCPUs (AMD EPYC).", "Our DFT code, r²SCAN DFPT Γ-point phonons, permittivity and Born charges with their ground state (8 atoms, 243 k-points, 243-point k-mesh for the density and further k-points of its own for the field's response): 12 s on 16 vCPUs (AMD EPYC).", "pydefect, finite-size charge corrections, 6 runs: 2 to 3 s each on 4 vCPUs, summing to 16 s.", "Its runs, timed or not, include those on the perfect crystal, and the semilocal search for the defect's structures."]}}